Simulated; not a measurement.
{"material": "amorphous SiO₂/largely crystalline HfO₂ with an oxide layer of 75% Ba and 25% Cs", "family": "dipole layers between amorphous silica and largely crystalline hafnia", "design": {"dopant": "Ba", "codopant": "Cs", "share": 25}, "added_cations_1e14_per_cm2": {"Ba": 5.44, "Cs": 1.81}, "method": "Learned potentials made this structure. NEP89 quenched the two films, and PET-MAD relaxed them, and then, with every mass set to 25 u, melted the middle of the stack at 5000 K, held it at 3200 K for 4.5 ps, cooled it to 1400 K in 9 ps and then to 100 K, and relaxed it. r²SCAN at 500 eV (PAW, Γ point, dipole correction) then relaxed it for up to 12 steps, towards 0.12 eV/Å. Atoms tagged 0 stayed where the potentials put them, and those tagged 2 moved as one body. The undoped stacks' and crystalline oxides' values were calculated beforehand in the DFT code, with the same PAW files. A threshold shift is the vacuum step of a blank, which is the same stack with a layer of HfO₂, less this stack's.", "check_against_measurements": "This method missed its check: for six elements, differences between mean shifts were 0.32 V off, where 0.25 was allowed and predicting no change gives 0.44. That supports a large change's direction, and not its size. The other quantities are unchecked. No measured shift was compared for Ba. No measured shift was compared for Cs.", "limits": "There is no silicon channel, gate metal or fixed charge, and the layer was put at the interface by hand. The potentials have no explicit long-range electrostatics. PET-MAD's energies favour large dipoles more than r²SCAN's do, so it probably exaggerates differences between layers. The slab's free faces can set its gap. The melt's height is fixed by an assumed volume for each oxide, which the added thickness mostly repeats.", "note": "This is one small glass. Its step scatters from glass to glass by 0.6 to 1.2 V, depending on the layer, so only the mean of many is a prediction. A state's shares are as the DFT code divides it among the atoms, and another division would give other shares.", "zero_of_the_shifts": "The blank only adds HfO₂ to HfO₂, which should shift nothing, yet its vacuum step lies 0.26 ± 0.05 V from that of the stack with no layer, for an unknown cause. So the zero of these shifts is unsure by about that much, and those from the blank were mostly more negative than the measured ones.", "threshold_shift_of_all_cells_V": {"mean": -1.542, "standard_error": 0.089, "cells": 127, "mean_from_the_stack_with_no_layer": -1.273}, "r2SCAN": {"vacuum_step_hafnia_less_silica_eV": -0.302, "slab_gap_eV": 3.642, "highest_filled_state_shares": {"O": 0.95, "Si": 0.0, "Hf": 0.05, "Ba": 0.0, "Cs": 0.0}, "lowest_empty_state_shares": {"O": 0.54, "Si": 0.02, "Hf": 0.18, "Ba": 0.22, "Cs": 0.05}, "threshold_shift_V": -1.063, "largest_force_left_eV_per_angstrom": 0.069, "dopants": {"Ba": {"effective_coordination_number": 5.1, "oxygen_bond_angstrom": 2.67, "share_of_its_oxygens_on_Si": 0.5, "share_of_its_oxygens_on_Hf": 0.5}, "Cs": {"effective_coordination_number": 7.67, "oxygen_bond_angstrom": 3.075, "share_of_its_oxygens_on_Si": 0.29, "share_of_its_oxygens_on_Hf": 0.76}}, "Si_O_Si_bridges": 45, "oxygens_on_one_Si": 7, "O_O_bonds": 0}, "structure_from_the_learned_potentials": {"cell_angstrom": [10.5, 10.5, 30.0], "elements": "O O O O O Si Si O Si Si Si Si O O O O O O Si O O O Si O Si Si O Si Si O O O O O O Si O O O O Si O O O O Si Si Si O O O Si Si Si O O O O O O O Si O O O Si O O Si Si O O Hf O O O Hf Hf O O O O Hf O O Hf O O Hf O Hf O O O Hf O O O O O Hf Hf O O O O O O O Hf O O O O O O O Hf Hf Hf Hf O O O O O Hf O O Hf Hf O O Hf Hf O O Hf Hf O Hf Hf O O O O Ba Cs Ba O O Ba O Ba O Ba Cs O Ba", "tags": "000111011101001011000011101100111010001100010100101011000010011110001111122112112121112111222211122221122222211211121122211122222212112112111221111111111111111", "positions_angstrom": [[0.65, 7.372, 8.685], [7.923, 1.244, 8.914], [8.606, 9.774, 5.901], [3.132, 3.491, 13.408], [2.483, 10.372, 11.481], [7.483, 6.994, 10.055], [7.054, 9.508, 6.344], [4.49, 7.559, 15.432], [8.124, 2.827, 9.298], [5.704, 6.375, 11.719], [3.577, 5.791, 7.276], [2.658, 9.452, 12.871], [9.646, 9.429, 8.209], [1.666, 3.479, 5.349], [8.936, 7.727, 10.176], [0.365, 2.667, 7.447], [0.838, 3.74, 12.076], [1.677, 6.265, 10.905], [6.63, 6.561, 7.079], [2.725, 1.775, 6.971], [2.504, 6.864, 6.677], [7.392, 6.573, 8.524], [4.225, 3.722, 12.215], [0.334, 1.317, 11.274], [6.221, 1.678, 11.207], [6.426, 0.661, 8.651], [5.634, 0.66, 10.047], [10.118, 2.793, 11.54], [10.016, 9.482, 6.641], [9.395, 3.806, 5.576], [9.479, 3.218, 10.11], [7.203, 5.751, 11.106], [6.048, 7.136, 13.185], [0.58, 0.2, 6.458], [5.313, 4.887, 12.508], [1.262, 1.297, 7.46], [8.175, 3.65, 7.889], [7.003, 2.709, 5.65], [6.889, 2.965, 10.38], [4.324, 6.504, 10.811], [0.353, 3.848, 6.3], [1.536, 0.612, 8.889], [5.041, 6.431, 7.368], [4.994, 2.306, 12.08], [3.737, 4.37, 6.53], [1.058, 6.739, 12.346], [5.783, 1.675, 5.959], [3.136, 2.977, 5.965], [9.097, 2.715, 12.77], [4.432, 2.27, 5.232], [4.153, 8.865, 13.054], [7.929, 3.869, 6.303], [3.051, 5.609, 10.321], [1.243, 0.219, 10.473], [6.676, 9.743, 7.917], [6.801, 7.912, 6.174], [5.627, 1.62, 7.594], [6.175, 0.134, 5.518], [2.233, 10.21, 14.224], [0.434, 5.36, 6.917], [0.163, 8.031, 6.224], [10.15, 8.432, 9.364], [0.333, 9.363, 10.486], [1.598, 8.229, 12.703], [9.992, 6.697, 12.679], [0.928, 6.899, 7.13], [2.892, 5.455, 8.708], [7.207, 5.324, 6.192], [5.219, 8.234, 14.146], [1.643, 4.159, 13.467], [3.368, 4.112, 10.886], [1.851, 5.765, 13.42], [1.865, 5.19, 20.403], [1.544, 0.267, 22.755], [10.288, 8.372, 24.765], [6.306, 9.348, 14.545], [4.099, 6.405, 17.14], [3.292, 1.683, 23.238], [0.597, 8.788, 19.765], [8.381, 0.554, 18.985], [6.793, 0.314, 24.71], [10.497, 1.476, 21.004], [10.29, 6.932, 23.242], [3.553, 2.26, 18.636], [6.318, 4.418, 20.454], [8.199, 5.272, 20.755], [5.04, 8.046, 22.951], [8.341, 4.455, 16.435], [1.873, 1.409, 19.907], [0.813, 3.689, 14.749], [5.041, 9.52, 24.34], [8.552, 5.518, 22.756], [3.291, 0.314, 24.711], [8.538, 8.044, 22.954], [4.316, 3.296, 17.026], [3.434, 1.728, 21.133], [9.175, 0.62, 15.978], [6.787, 8.372, 24.768], [5.04, 2.798, 22.948], [6.792, 5.563, 24.71], [5.041, 4.269, 24.339], [2.467, 8.274, 19.526], [6.805, 6.808, 21.133], [10.294, 5.563, 24.715], [3.291, 5.565, 24.713], [3.292, 8.374, 24.766], [8.552, 0.266, 22.756], [1.543, 5.517, 22.756], [10.293, 0.312, 24.713], [9.941, 7.297, 19.13], [8.314, 6.078, 18.903], [8.541, 2.795, 22.953], [3.294, 7.196, 21.151], [5.528, 4.91, 16.438], [5.667, 6.39, 18.507], [1.54, 8.045, 22.955], [9.548, 8.494, 17.55], [9.713, 10.445, 17.693], [3.289, 6.934, 23.24], [6.788, 6.934, 23.242], [1.541, 9.519, 24.341], [3.747, 4.344, 20.772], [2.953, 8.093, 17.598], [8.768, 3.569, 19.765], [5.046, 0.271, 22.755], [10.293, 3.122, 24.762], [8.541, 9.518, 24.34], [6.789, 3.124, 24.764], [1.544, 2.795, 22.951], [1.543, 4.268, 24.34], [8.601, 1.766, 20.483], [3.293, 3.123, 24.765], [6.643, 1.76, 21.051], [4.972, 5.982, 20.474], [6.79, 1.685, 23.24], [1.36, 3.465, 19.756], [3.299, 6.089, 19.115], [8.544, 4.269, 24.34], [4.956, 2.778, 20.258], [2.958, 4.788, 16.759], [7.015, 4.799, 17.797], [10.292, 1.682, 23.239], [5.042, 5.519, 22.754], [10.1, 6.334, 20.996], [5.936, 3.126, 18.322], [2.983, 10.133, 19.523], [6.818, 1.317, 14.752], [0.882, 7.375, 15.588], [3.332, 10.4, 16.655], [0.908, 0.979, 18.034], [7.144, 0.845, 12.196], [8.034, 9.034, 12.466], [0.884, 6.108, 18.697], [0.273, 3.835, 17.343], [6.372, 7.908, 10.78], [0.308, 1.277, 14.214], [6.003, 9.498, 20.275], [4.591, 1.892, 15.775], [8.281, 4.986, 13.673]]}, "structure_after_r2SCAN": {"cell_angstrom": [10.5, 10.5, 30.0], "elements": "O O O O O Si Si O Si Si Si Si O O O O O O Si O O O Si O Si Si O Si Si O O O O O O Si O O O O Si O O O O Si Si Si O O O Si Si Si O O O O O O O Si O O O Si O O Si Si O O Hf O O O Hf Hf O O O O Hf O O Hf O O Hf O Hf O O O Hf O O O O O Hf Hf O O O O O O O Hf O O O O O O O Hf Hf Hf Hf O O O O O Hf O O Hf Hf O O Hf Hf O O Hf Hf O Hf Hf O O O O Ba Cs Ba O O Ba O Ba O Ba Cs O Ba", "tags": "000111011101001011000011101100111010001100010100101011000010011110001111122112112121112111222211122221122222211211121122211122222212112112111221111111111111111", "positions_angstrom": [[0.65, 7.372, 8.685], [7.923, 1.244, 8.914], [8.606, 9.774, 5.901], [3.106, 3.514, 13.38], [2.543, 10.506, 11.408], [7.513, 7.006, 10.049], [7.054, 9.508, 6.344], [4.576, 7.898, 15.274], [8.106, 2.836, 9.292], [5.753, 6.414, 11.721], [3.577, 5.791, 7.276], [2.838, 9.608, 12.779], [9.646, 9.429, 8.209], [1.666, 3.479, 5.349], [8.975, 7.717, 10.156], [0.365, 2.667, 7.447], [0.83, 3.828, 12.027], [1.745, 6.371, 10.831], [6.63, 6.561, 7.079], [2.725, 1.775, 6.971], [2.504, 6.864, 6.677], [7.392, 6.573, 8.524], [4.244, 3.772, 12.226], [0.328, 1.361, 11.269], [6.2, 1.728, 11.161], [6.426, 0.661, 8.651], [5.609, 0.682, 10.031], [10.111, 2.841, 11.546], [10.016, 9.482, 6.641], [9.395, 3.806, 5.576], [9.444, 3.235, 10.122], [7.238, 5.774, 11.11], [6.118, 7.224, 13.144], [0.58, 0.2, 6.458], [5.314, 4.95, 12.536], [1.262, 1.297, 7.46], [8.175, 3.65, 7.889], [7.003, 2.709, 5.65], [6.827, 3.012, 10.297], [4.397, 6.536, 10.77], [0.353, 3.848, 6.3], [1.536, 0.612, 8.889], [5.041, 6.431, 7.368], [5.01, 2.356, 12.074], [3.737, 4.37, 6.53], [1.21, 6.892, 12.278], [5.783, 1.675, 5.959], [3.136, 2.977, 5.965], [9.137, 2.771, 12.813], [4.432, 2.27, 5.232], [4.374, 9.121, 12.871], [7.929, 3.869, 6.303], [3.107, 5.656, 10.305], [1.248, 0.27, 10.469], [6.676, 9.743, 7.917], [6.801, 7.912, 6.174], [5.627, 1.62, 7.594], [6.175, 0.134, 5.518], [2.426, 10.347, 14.143], [0.434, 5.36, 6.917], [0.163, 8.031, 6.224], [10.178, 8.448, 9.366], [0.353, 9.393, 10.491], [1.846, 8.336, 12.624], [10.158, 6.902, 12.656], [0.928, 6.899, 7.13], [2.892, 5.455, 8.708], [7.207, 5.324, 6.192], [5.381, 8.455, 13.996], [1.671, 4.301, 13.383], [3.396, 4.165, 10.892], [2.019, 5.872, 13.288], [2.182, 5.632, 20.223], [1.923, 0.799, 22.537], [10.668, 8.904, 24.547], [6.531, 9.507, 14.381], [4.332, 6.77, 16.991], [3.671, 2.216, 23.02], [0.847, 9.296, 19.45], [8.723, 0.874, 18.892], [7.172, 0.846, 24.491], [10.864, 1.949, 20.807], [10.669, 7.464, 23.023], [3.836, 2.675, 18.441], [6.668, 4.91, 20.111], [8.548, 5.701, 20.563], [5.419, 8.579, 22.733], [8.568, 4.817, 16.34], [2.212, 1.856, 19.723], [0.801, 3.962, 14.676], [5.42, 10.052, 24.122], [8.931, 6.051, 22.537], [3.67, 0.847, 24.493], [8.917, 8.577, 22.735], [4.59, 3.668, 16.82], [3.788, 2.188, 20.921], [9.415, 0.952, 15.946], [7.166, 8.905, 24.55], [5.42, 3.33, 22.73], [7.171, 6.095, 24.492], [5.42, 4.802, 24.12], [2.74, 8.736, 19.351], [7.174, 7.269, 20.92], [10.673, 6.096, 24.497], [3.67, 6.097, 24.495], [3.671, 8.907, 24.547], [8.931, 0.799, 22.537], [1.922, 6.049, 22.538], [10.672, 0.845, 24.495], [10.247, 7.699, 18.902], [8.646, 6.47, 18.713], [8.92, 3.328, 22.735], [3.687, 7.732, 20.937], [5.78, 5.313, 16.302], [5.956, 6.873, 18.303], [1.919, 8.577, 22.736], [9.836, 8.829, 17.285], [10.064, 10.76, 17.616], [3.668, 7.467, 23.022], [7.168, 7.466, 23.023], [1.92, 10.052, 24.122], [4.102, 4.82, 20.602], [3.204, 8.501, 17.45], [9.099, 3.956, 19.614], [5.425, 0.803, 22.536], [10.672, 3.655, 24.544], [8.92, 10.051, 24.122], [7.168, 3.656, 24.546], [1.923, 3.328, 22.733], [1.922, 4.801, 24.122], [8.946, 2.145, 20.335], [3.672, 3.655, 24.546], [6.982, 2.265, 20.85], [5.308, 6.466, 20.277], [7.169, 2.218, 23.021], [1.705, 3.911, 19.594], [3.588, 6.511, 18.95], [8.924, 4.801, 24.121], [5.283, 3.243, 20.048], [3.203, 5.148, 16.589], [7.246, 5.204, 17.699], [10.672, 2.214, 23.02], [5.421, 6.052, 22.536], [10.487, 6.788, 20.78], [6.211, 3.478, 18.115], [3.31, 10.564, 19.321], [7.105, 1.512, 14.61], [1.18, 7.563, 15.471], [3.601, 10.769, 16.494], [1.231, 1.393, 17.845], [7.215, 0.94, 12.086], [8.185, 9.161, 12.346], [1.183, 6.516, 18.482], [0.471, 4.179, 17.27], [6.43, 7.954, 10.75], [0.556, 1.474, 14.2], [6.238, 9.997, 20.074], [4.898, 2.254, 15.584], [8.494, 5.172, 13.74]]}, "run_times": ["melt and quench of 2 cells with the learned potential PET-MAD, 64 runs (159 atoms): 1,975 to 6,452 s each on 4 vCPUs (AMD EPYC, Intel Xeon).", "r²SCAN relaxation, 127 runs (159 atoms): 155 to 1,009 s each on 16 vCPUs (AMD EPYC, Intel Xeon).", "HSE06 single point, 4 runs (159 atoms): 439 to 896 s each on 16 vCPUs (AMD EPYC, Intel Xeon).", "r²SCAN relaxation (159 atoms): 468 s on 16 vCPUs (AMD EPYC)."]}